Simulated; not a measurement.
{"formula": "Co2(PO4)Cl", "space_group": "C2/c", "property": "refractive index and optical absorption", "method": {"name": "r²SCAN+U by independent particles, moved to HSE06's gap, without excitons, local fields, phonons or spin–orbit coupling", "program": "dft", "known_error": "We have no test on magnets, and in our tests on 54 other crystals with direct gaps over 1.2 eV, it missed the refractive index measured below the gap by 3% on average."}, "notes": ["In a magnet one shift for all transitions is crude, and those within an ion's own shell, which colour many such crystals, are missing. Its magnetic order, with its orbitals, has less symmetry than the given structure, and so adds to any difference between polarisations. Domains, or warmth, would average that part out.", "The onsets share the error of HSE06's gap. In our tests on 44 magnetic insulators of 3d metals, HSE06 missed the measured gap, mostly an edge of absorption, by 0.7 eV on average, and was usually too wide.", "Coordinates of k are in the reciprocal axes of the conventional cell.", "The remaining notes are on the crystal's structure and ground state.", "In our tests on oxides, the gap in r²SCAN with a U missed measured ones by 0.5 eV on average, and was about as often too wide as too narrow.", "r²SCAN+U can choose the wrong magnetic order, or give one to a crystal that really has none."], "caution": "The crystal's structure or ground state is in some doubt; see the notes after the results.", "values": {"refractive_index_at_long_wavelengths": 1.79, "electronic_permittivity": 3.19, "refractive_index_at_589_nm": 1.81, "refractive_index_at_589_nm_by_polarisation": {"at 9° from b": 1.79, "at 17° from c": 1.8, "at 28° from a": 1.84}, "birefringence_at_long_wavelengths": 0.047, "birefringence_at_589_nm": 0.05, "abbe_number": 43, "onset_of_direct_absorption_at_1_per_μm_eV": 4.67, "onset_above_band_gap_eV": 0.17, "onset_of_direct_absorption_at_10_per_μm_eV": 5.67, "direct_absorption_at_589_nm_per_μm": 0, "efficiency_of_an_ideal_solar_cell_0.5_μm_thick_by_direct_absorption_percent": 0.0}, "structure": {"cell": {"a": 13.573, "b": 9.146, "c": 9.243, "beta": 133.08}, "sites": [["Co", "4a", 0, 0, 0], ["Co", "4e", 0, 0.2719, 0.25], ["Co", "8f", 0.181, 0.2574, 0.1732], ["P", "8f", 0.2327, 0.0084, 0.4847], ["O", "8f", 0.1239, 0.096, 0.2861], ["O", "8f", 0.153, 0.0709, 0.0257], ["O", "8f", 0.1692, 0.381, 0.346], ["O", "8f", 0.1895, 0.4059, 0.032], ["Cl", "8f", 0.0737, 0.2646, 0.5765]], "relaxed_in": "r²SCAN+U (U = 2.3 eV on Co)", "starting_structure": "a measured one from the Crystallography Open Database"}, "ground_state": {"method": "r²SCAN+U", "program": "dft", "energy_above_hull_meV_per_atom": 0, "magnetic_order": "ferrimagnetic", "kind_of_order_is_decided_in_this_method": false}, "notes_on_the_results": {"notes": ["Every transition is moved up by 1.22 eV, which makes the least direct gap 4.54 eV, as in HSE06. The band gap in HSE06 is 4.50 eV, and without phonons nothing is absorbed between the two.", "The transition across r²SCAN+U's least direct gap, at the zone-boundary point k = (0.5, 0.5, 0), is weak: its Kane energy 2|p|²/m is 0.02 eV, as a mean over polarisations. That is summed over the 2 transitions within about 0.03 eV of the lowest. The first transition at that point whose mean Kane energy is 1 eV or more lies 2.01 eV higher.", "Some polarisation reaches 1 per μm at 4.63 eV, and at 4.86 eV all of them do, a spread of 0.23 eV. The first polarisation lies at 16° from a and the last at 46° from c, 75° apart.", "Up to 12 eV, the mean ε₂, smoothed, has a peak of 1.9 at 6.6 eV.", "The remaining notes are on the crystal's structure and ground state.", "The magnetic order is undecided, since the lowest states are too close to rank with confidence. Its opposed Co moments are equal, as in an antiferromagnet, and it counts as ferrimagnetic only because no symmetry relates their sites."]}, "run_times": {"this_property": ["HSE06 single point with band energies (32 atoms, 18 k-points, bands at 7 k-points, spin-polarised): 3.7 min on 16 vCPUs (AMD EPYC).", "r²SCAN+U single point with independent-particle optics, 2 runs (32 atoms, 105 k-points, spin-polarised): 5.1 min (1 k-point for the optics, 89 empty bands) and 46 min (132 empty bands) on 16 vCPUs (AMD EPYC).", "Together these used 15 vCPU-hours."]}}